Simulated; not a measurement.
{"formula": "AgGaTe2", "space_group": "I-42d", "property": "self-trapping of a carrier as a small polaron", "of": {"carrier": "hole"}, "method": {"name": "r²SCAN+rVV10 supercell at one k-point, searched from several distortions in PBEsol, with the carrier's self-interaction avoided by taking its energy from an orbital of the distorted, neutral cell and its forces from a run with a twentieth of it", "program": "VASP 6.6.1, with our DFT code for the permittivities", "known_error": "In 34 cases in oxides and halides, of which only three were free holes, it agreed with measurement on whether a carrier traps itself."}, "notes": ["A starting distortion around a single atom was calculated for Te and Ag, and for no other element.", "The values leave out spin–orbit coupling.", "The remaining notes are on the crystal's structure and ground state.", "r²SCAN+rVV10 puts Cu's and Ag's filled d levels too high, so such a compound's gap is typically 0.6 to 1.1 eV too narrow, and can close.", "With spin–orbit coupling a gap in r²SCAN+rVV10 is usually too narrow, so it needn't be nearer the real one than the gap without."], "caution": "The crystal's structure or ground state is in some doubt; see the notes after the results.", "structure": {"cell": {"a": 6.327, "c": 12.049}, "sites": [["Ag", "4a", 0, 0, 0], ["Ga", "4b", 0, 0, 0.5], ["Te", "8d", 0.2685, 0.25, 0.125]], "relaxed_in": "r²SCAN+rVV10", "starting_structure": "a measured one from the Crystallography Open Database"}, "values": {"trapping_energy_eV": 0.0}, "ground_state": {"method": "r²SCAN+rVV10", "program": "our DFT code", "energy_above_hull_meV_per_atom": 0, "magnetic_order": "none"}, "notes_on_the_results": {"notes": ["The supercell has 48 atoms, and its images lie 11.7 Å apart. In that cell, at one mean-value k-point, away from Γ, VASP relaxed four starting distortions with PBEsol, in which none bound the hole, and then the likeliest of them with r²SCAN+rVV10. In r²SCAN+rVV10, at that k-point, the undistorted cell's highest filled orbital is 64% on Te, 29% on Ag and 7% on Ga, counting only what lies within spheres about the atoms.", "No self-trapped hole was found. From the likeliest starting structure it spread too far to count as localised in both functionals, even when the forces that it exerts on the atoms were artificially increased. So the trapping energy is given as 0. A large polaron, wider than the cell, isn't ruled out.", "The remaining notes are on the crystal's structure and ground state.", "Learned potentials relaxed some other structures of this formula and put them higher, and DFT didn't calculate them, so one may still be lower."]}, "run_times": {"this_property": ["Our DFT code, r²SCAN single point, 2 runs (8 atoms): 6 s (36 k-points) and 11 s (147 k-points) on 4 vCPUs (AMD EPYC).", "Our DFT code, r²SCAN single point with band energies, 2 runs (8 atoms, 5×5×5 k-mesh): 11 s (bands at 3 k-points) and 21 s (bands at 61 k-points) on 4 vCPUs (AMD EPYC).", "Our DFT code, r²SCAN DFPT Γ-point phonons, permittivity and Born charges with their ground state (8 atoms, 147 k-points, further k-points of its own for the field's response): 2.3 min on 16 vCPUs (AMD EPYC)."]}}